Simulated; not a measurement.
{"material": "Ruddlesden–Popper Sr₂TiO₄, as a (001) film at −1% biaxial strain", "wanted": "its permittivity, soft modes and gap, as a capacitor's dielectric", "series": ["Ruddlesden–Popper Sr₂TiO₄, as a (001) film under biaxial strain: the strain changes", "Ruddlesden–Popper Srₙ₊₁TiₙO₃ₙ₊₁, as a (001) film at −1% biaxial strain: n changes"], "method": "Plane-wave PAW DFT in VASP 6.6.1 (a patched build, r10), at 0 K and without spin, in a neutral periodic cell, Sr₈Ti₄O₁₆. It has a cutoff of 600 eV, mostly the GW potentials, a correction for Pulay stress, and 8 k-points, moved a quarter of a step off Γ. The learned potential PET-MAD searched for distortions from 33 shaken starts, and PBEsol relaxed its lowest minimum. Each functional relaxed the atoms and the lattice itself, and went on downhill wherever a vibration at Γ was unstable, alone or with a strain, whose stiffness was taken from the learned potential. So only distortions with this cell's period were tried. The film is a bulk cell with no surfaces, which can stretch and shear out of its plane. Its strain is counted from the stress-free cell's lattice in the same functional, made tetragonal at its own volume, and is positive in tension. Force constants are by central differences: along all 81 directions in PBEsol, and along the soft and polar ones (14 in r²SCAN+rVV10 and 14 in the LDA) in the others, with PBEsol's between the rest. Optical permittivities and Born charges are by perturbation theory, which VASP doesn't have for meta-GGAs. So each permittivity that is labelled r²SCAN+rVV10 has that functional's structure and forces, but PBEsol's optical part and Born charges on that structure. For fields of 1 MV/cm, the atoms are relaxed at fixed strain under the field's forces on their zero-field Born charges, with the symmetry that the field leaves. Gaps are on a finer mesh through Γ. A hybrid's is for the r²SCAN+rVV10 structure, as PBEsol's gap there plus the hybrid's change from it on a coarse mesh. The dielectric-dependent hybrid is PBE0 with its share of exact exchange set to 1 over PBEsol's mean optical permittivity there. G₀W₀'s gap is likewise PBEsol's plus its change, from PBEsol's orbitals in the primitive cell, with full-frequency screening and the basis extrapolated from cutoffs of 250 and 400 eV.", "definitions": "Permittivities are relative and at fixed strain, for one domain with classical ions at 0 K, and have no part from moving walls, hopping defects or carriers. a, b and c are the conventional axes of the ideal Ruddlesden–Popper structure, as this cell deforms them. Where it shears them, values along a, b and c are along the three perpendicular directions that lie nearest to them. A mean is a third of the trace. A numerical range is for every force constant being 0.1 eV/Å² stiffer or softer, and a permittivity is given as over a value where a direction that carries a dipole is too flat to resolve. The permittivity between two fields is the change in electric displacement over the change in field, each applied to the relaxed cell. An axis's soft mode is the lowest transverse vibration that gives at least a tenth of the ions' permittivity along it, or else the one that gives most. Where several give about a tenth, a slight change in the forces can change which that is. Even with no strain, a film's plane can split equal vibrations, and so their share. A negative frequency is an imaginary one. A polar distortion is one that allows a polarisation which the ions on their ideal sites wouldn't, and may be only a dopant's off-centring. Shifts are from the nearest ideal sites, less the anions' mean shift. Their polarisation has no part from the electrons, and includes that of the atoms that move around a dopant or vacancy, which isn't ferroelectricity. Space groups hold within 0.012 Å, and coordinations are Hoppe's effective ones. A cell's framework is the bonds of the cations on Ti's sites, up to 1.3 times each one's mean length. The cell counts as its phase while it keeps most of the ideal framework's bonds, gains few others, and keeps roughly its shape, so it may be tilted, distorted, or rebuilt around a dopant.", "known_errors": ["Against measurements, where the first method is judged by marks that were set beforehand. In these checks alone, a cell with any polar distortion counts as having a 1/ε of 0, since none of the measured crystals is ferroelectric.", "1/ε of titanates and KTaO₃ at room temperature, in r²SCAN+rVV10, PBEsol and the LDA: 5 values are off by a mean 46%, 61% and 32%, or with signs −43%, −61% and −12% (mark 20%). That misses. Scored again afterwards, with each polar cell's own permittivity: 5 values are off by a mean 36%, 42% and 32%, or with signs −33%, −41% and −12%.", "1/ε of rutile, titanates and BaZrO₃ under 50 K, in r²SCAN+rVV10, PBEsol and the LDA: 6 values are off by a mean 32%, 49% and 31%, or with signs −27%, −49% and −2.7% (mark 20%). That misses.", "1/ε between undoped oxides or their axes, in r²SCAN+rVV10, PBEsol and the LDA: 20 changes are off by 23%, 24% and 26% of their mean size (mark 50%); the sign is right in 20, 20 and 20 of 20 (mark 80%). That passes. Scored again afterwards, with each polar cell's own permittivity: 20 changes are off by 24%, 26% and 26% of their mean size; the sign is right in 20, 19 and 20 of 20.", "Whether a crystal, alloy or strained film is ferroelectric when cold, in r²SCAN+rVV10, PBEsol and the LDA: it's right in 17, 15 and 17 of 19 (mark 80%). That passes.", "Anatase's soft mode under strain, with no measurement on strained rutile, in r²SCAN+rVV10, PBEsol and the LDA: 3 changes are off by 113%, 121% and 62% of their mean size (mark 50%); the sign is right in 3, 3 and 3 of 3 (mark 100%). That misses.", "SrTiO₃'s permittivity between ±1 MV/cm at room temperature, from a fit that is probably extrapolated, and which of two directions in rutile a field lowers more, in r²SCAN+rVV10, PBEsol and the LDA: 1 value is off by 39%, 54% and 17%, or with signs 39%, 54% and 17% (mark 30%); the sign is right in 1, 1 and 1 of 1 (mark 100%). That misses.", "Undoped oxides' soft modes at room temperature, in r²SCAN+rVV10, PBEsol and the LDA: 11 values are off by a mean 17%, 27% and 15%, or with signs −14%, −27% and −9% (mark 15%). That misses.", "Lattice constants from rutile to RuO₂, IrO₂ and SnO₂, in r²SCAN+rVV10, PBEsol and the LDA: 6 changes are off by 10%, 17% and 16% of their mean size (mark 20%); the sign is right in 6, 6 and 6 of 6 (mark 100%). That passes.", "Undoped oxides' lattice constants at room temperature, in r²SCAN+rVV10, PBEsol and the LDA: 12 values are off by a mean 0.2%, 0.3% and 1.2%, or with signs −0.2%, −0.3% and −1.2% (mark 0.5%). That passes.", "Undoped oxides' optical permittivity, which for the first method is PBEsol's on its structure, in r²SCAN+rVV10, PBEsol and the LDA: 7 values are off by a mean 15%, 16% and 15%, or with signs 15%, 16% and 15% (mark 10%). That misses.", "Undoped oxides' gaps, mostly optical ones, in HSE06, the dielectric-dependent hybrid, r²SCAN+rVV10, PBEsol and the LDA: 18 values are off by a mean 8%, 6%, 29%, 42% and 40%, or with signs −2.6%, 3.0%, −29%, −42% and −40% (mark 10%); 11 changes are off by 38%, 20%, 38%, 48% and 43% of their mean size (mark 50%); the sign is right in 10, 11, 10, 9 and 10 of 11 (mark 80%). That passes.", "A ferroelectric cell's permittivity is that of one frozen domain. So a dopant or strain that makes it more polar can lower it here, and yet raise it at room temperature, by bringing the Curie point nearer. No such permittivity has a check against measurements.", "A finer k-mesh moved a soft mode's force constant by up to 0.1 eV/Å² in rutile, anatase and SrTiO₃, which is about 3% of a permittivity of 100, and 30% of one of 1,000. Equivalent axes can differ by as much. Four cases were repeated whole on finer meshes, which moved their gaps by under 1%.", "In the first 63 repeats in Quantum ESPRESSO, with other potentials, PBEsol's 1/ε differed by a median 3%. Soft crystals differed more: KTaO₃'s permittivity was about 330 here and 2,500 there, and BaO's 109 and 75.", "The learned potential slightly favours polar forms. Of the first 135 cells that were searched again from another seed, two ended lower, by 1 and 4 meV per formula unit. "], "static_permittivity_normal_to_the_film": {"r²SCAN+rVV10": 20.1, "PBEsol": 21.2, "LDA": 19.8}, "static_permittivity_along_a_b_c": {"r²SCAN+rVV10": [51.2, 51.2, 20.1], "PBEsol": [60.0, 60.0, 21.2], "LDA": [50.3, 50.3, 19.8]}, "mean_static_permittivity": {"r²SCAN+rVV10": 40.8, "PBEsol": 47.1, "LDA": 40.2}, "optical_permittivity_along_a_b_c": {"PBEsol on the r²SCAN+rVV10 structure": [5.17, 5.17, 4.8], "PBEsol": [5.16, 5.16, 4.81], "LDA": [5.18, 5.18, 4.83]}, "normal to the film": {"static_permittivity's_numerical_range": {"r²SCAN+rVV10": [19.9, 20.3], "PBEsol": [21.0, 21.5], "LDA": [19.7, 20.0]}, "permittivity_between_fields_of_±1_MV_per_cm": {"r²SCAN+rVV10": 20.1, "PBEsol": 21.2, "LDA": 19.8}, "polarisation_gained_in_each_field_uC_per_cm2": {"r²SCAN+rVV10": [1.69, 1.69], "PBEsol": [1.79, 1.79], "LDA": [1.67, 1.67]}, "energy_stored_in_each_field_J_per_cm3": {"r²SCAN+rVV10": [0.85, 0.85], "PBEsol": [0.89, 0.89], "LDA": [0.83, 0.83]}}, "soft_mode_along_a_b_c_per_cm": {"r²SCAN+rVV10": [166, 166, 220], "PBEsol": [149, 149, 211], "LDA": [160, 160, 223]}, "its_share_of_the_ions'_permittivity": {"r²SCAN+rVV10": [0.51, 0.51, 0.31], "PBEsol": [0.62, 0.62, 0.33], "LDA": [0.54, 0.54, 0.32]}, "the_cell's_lowest_and_highest_optical_vibration_per_cm": {"PBEsol": [72, 846]}, "gap_eV": {"r²SCAN+rVV10": 2.5, "PBEsol": 2.06, "LDA": 2.06, "HSE06": 3.62, "dielectric-dependent hybrid": 3.88, "G₀W₀": 4.29}, "dielectric-dependent_hybrid's_share_of_exact_exchange": 0.198, "space_group": {"r²SCAN+rVV10": "I4/mmm", "PBEsol": "I4/mmm", "LDA": "I4/mmm"}, "a_b_c_A": {"r²SCAN+rVV10": [3.837, 3.837, 12.64], "PBEsol": [3.833, 3.833, 12.583], "LDA": [3.796, 3.796, 12.46]}, "angles_deg": {"r²SCAN+rVV10": [90.0, 90.0, 90.0], "PBEsol": [90.0, 90.0, 90.0], "LDA": [90.0, 90.0, 90.0]}, "volume_per_formula_unit_A3": {"r²SCAN+rVV10": 93.05, "PBEsol": 92.45, "LDA": 89.77}, "mean_polar_shift_of_Ti_along_a_b_c_A": {"r²SCAN+rVV10": [0.0, 0.0, 0.0], "PBEsol": [0.0, 0.0, 0.0], "LDA": [0.0, 0.0, 0.0]}, "mean_angle_at_the_anions_that_join_octahedra_deg": {"r²SCAN+rVV10": 180.0, "PBEsol": 180.0, "LDA": 180.0}, "as_a_film": {"normal_along_a_b_c": [0.0, 0.0, 1.0], "mean_stress_in_the_plane_GPa": {"r²SCAN+rVV10": -3.1, "PBEsol": -2.9, "LDA": -3.2}, "energy_over_the_stress-free_cell_meV_per_formula_unit": {"r²SCAN+rVV10": 17.5, "PBEsol": 16.7, "LDA": 17.8}}, "what_explains_them_in_r²SCAN+rVV10": {"by_element": {"Sr": {"mean_bond_A": 2.654, "shortest_bond_A": 2.475, "coordination": 8.8, "largest_shift_A": 0.05, "mean_PBEsol_born_charge_along_a_b_c_e": [2.39, 2.39, 2.7]}, "Ti": {"mean_bond_A": 1.941, "shortest_bond_A": 1.919, "coordination": 5.9, "largest_shift_A": 0.0, "mean_PBEsol_born_charge_along_a_b_c_e": [7.14, 7.14, 5.04]}, "O": {"largest_shift_A": 0.04, "mean_PBEsol_born_charge_along_a_b_c_e": [-2.98, -2.98, -2.61]}}, "framework's_bonds": {"ideal": 24, "lost": 0, "new": 0}, "valence_edge": {"over_the_mean_potential_at_the_oxygen_cores_eV": 121.82, "elements'_shares": {"O": 0.97}}, "conduction_edge": {"over_the_mean_potential_at_the_oxygen_cores_eV": 124.32, "elements'_shares": {"Ti": 0.95}}}, "changes": {"from": "Ruddlesden–Popper Sr₂TiO₄, as a (001) film at 0% biaxial strain", "1000 over the static permittivity normal to the film": {"r²SCAN+rVV10": -3.3, "PBEsol": -3.3, "LDA": -3.6, "methods_agree_on_the_sign": "yes"}, "1000 over the mean static permittivity": {"r²SCAN+rVV10": 5.7, "PBEsol": 5.8, "LDA": 5.3, "methods_agree_on_the_sign": "yes"}, "the permittivity between fields of ±1 MV/cm normal to the film": {"r²SCAN+rVV10": 1.2, "PBEsol": 1.4, "LDA": 1.3, "methods_agree_on_the_sign": "yes"}, "the gap, in eV": {"r²SCAN+rVV10": 0.07, "PBEsol": 0.06, "LDA": 0.07, "HSE06": 0.07, "dielectric-dependent hybrid": 0.06, "methods_agree_on_the_sign": "yes"}}, "r²SCAN+rVV10_structure": {"cell_A": [[3.837, 3.837, 0.0], [3.837, -3.837, 0.0], [0.0, 0.0, -12.64]], "fractional_positions": {"Sr": "0.0000 0.5000 0.1461; 0.0000 0.5000 0.8539; 0.5000 0.0000 0.1461; 0.5000 0.0000 0.8539; 0.0000 0.0000 0.6461; 0.0000 0.0000 0.3539; 0.5000 0.5000 0.6461; 0.5000 0.5000 0.3539", "Ti": "0.0000 0.5000 0.5000; 0.5000 0.0000 0.5000; 0.0000 0.0000 0.0000; 0.5000 0.5000 0.0000", "O": "0.0000 0.5000 0.6581; 0.0000 0.5000 0.3419; 0.2500 0.2500 0.5000; 0.0000 0.0000 0.1581; 0.0000 0.0000 0.8419; 0.5000 0.0000 0.6581; 0.5000 0.0000 0.3419; 0.2500 0.2500 0.0000; 0.2500 0.7500 0.5000; 0.2500 0.7500 0.0000; 0.7500 0.2500 0.5000; 0.7500 0.7500 0.5000; 0.5000 0.5000 0.1581; 0.5000 0.5000 0.8419; 0.7500 0.7500 0.0000; 0.7500 0.2500 0.0000"}}, "run_times": ["a search with the learned potential PET-MAD, 2 runs (28 atoms): 71 to 77 s each on 16 vCPUs (AMD EPYC).", "PBEsol relaxation in VASP, 4 runs (28 atoms): 202 to 299 s each on 16 vCPUs (AMD EPYC, Intel Xeon).", "PBEsol forces on displaced atoms in VASP, 2 runs (28 atoms): 1,040 to 1,179 s each on 16 vCPUs (AMD EPYC).", "r²SCAN+rVV10 relaxation in VASP, 2 runs (28 atoms): 786 to 989 s each on 16 vCPUs (AMD EPYC).", "PBEsol permittivity and Born charges by perturbation theory in VASP, 3 runs (28 atoms): 955 to 2,851 s each on 16 vCPUs (AMD EPYC, Intel Xeon).", "r²SCAN+rVV10 forces on displaced atoms in VASP, 4 runs (28 atoms): 596 to 951 s each on 16 vCPUs (AMD EPYC, Intel Xeon).", "r²SCAN+rVV10 relaxation under constant forces in VASP (28 atoms): 750 s on 16 vCPUs (AMD EPYC).", "r²SCAN+rVV10 levels on a fine mesh in VASP (28 atoms): 409 s on 16 vCPUs (AMD EPYC).", "PBEsol relaxation under constant forces in VASP (28 atoms): 178 s on 16 vCPUs (AMD EPYC).", "PBEsol levels on a fine mesh in VASP, 3 runs (28 atoms): 269 to 349 s each on 16 vCPUs (AMD EPYC).", "LDA relaxation in VASP, 2 runs (28 atoms): 342 to 641 s each on 16 vCPUs (AMD EPYC, Intel Xeon).", "LDA forces on displaced atoms in VASP, 2 runs (28 atoms): 320 to 329 s each on 16 vCPUs (AMD EPYC, Intel Xeon).", "LDA permittivity and Born charges by perturbation theory in VASP (28 atoms): 945 s on 16 vCPUs (AMD EPYC).", "LDA relaxation under constant forces in VASP (28 atoms): 201 s on 16 vCPUs (AMD EPYC).", "LDA levels on a fine mesh in VASP (28 atoms): 343 s on 16 vCPUs (AMD EPYC).", "HSE06 single point in VASP, 2 runs (28 atoms): 678 to 1,104 s each on 32 vCPUs (AMD EPYC, Intel Xeon).", "dielectric-dependent hybrid single point in VASP (28 atoms): 905 s on 32 vCPUs (AMD EPYC).", "PBEsol levels corrected by G₀W₀ in VASP (7 atoms): 2,025 s on 32 vCPUs (AMD EPYC)."]}